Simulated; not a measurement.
{"defect": "a dangling bond on O, backed by two Hf", "passivant": "Cl in place of the O", "place": "1.5 Å into the amorphous HfO₂ from interface 1, monolayer WSe₂ under amorphous HfO₂", "stack": "amorphous HfO₂ on monolayer WSe₂", "series": ["one dangling bond's passivants (at H204, a dangling bond on O, backed by two Hf) in a stack of amorphous HfO₂ on monolayer WSe₂, by the passivant", "Cl in place of the O on the dangling bonds in a stack of amorphous HfO₂ on monolayer WSe₂"], "model": "The clean cell has 210 atoms and is 13.2 × 11.4 Å in the plane. It repeats 6 Å of monolayer WSe₂ and 14 Å of amorphous HfO₂, with no vacuum. The periodic stack alternates unstrained monolayer WSe₂ with amorphous HfO₂, whose outermost O atoms are 12 Å apart, across van der Waals gaps. Two Se atoms have weak bonds, of 3.2 and 3.3 Å, to exposed Hf. The oxide's faces have 2.7 hydroxyl groups per nm². The oxide was melted and quenched alone, between flat walls, on the learned potential NEP89, and then annealed on the learned potential PET-MAD, while a restraint kept the film from polarising along the normal. This one was chosen from 8 that r²SCAN+rVV10 relaxed, by their energies, gaps, built-in fields and odd coordinations. r²SCAN+rVV10 aged it by keeping whichever of 126 local disturbances lowered it, and relaxed its atoms and its period. It is one model of many possible local structures.", "method": "Plane-wave PAW DFT in our DFT code, with waves that fade out about a cutoff of 510 eV and end at 561, the one k-point (¼, ¼, ¼) and 0.01 eV of Gaussian smearing. The meta-GGA r²SCAN and the screened hybrid HSE06 each relaxed all the atoms, at a fixed lattice. In this stack r²SCAN has rVV10 and HSE06 has D3(BJ), and the others have no dispersion. In the model that corrects for periodic images, the sheet has its bulk crystal's permittivities over one layer's spacing, and a further 0.6 Å of vacuum, with smoothed edges, parts it from the insulator on each side. That width was fitted to the far atoms' potentials in 58 charged states of such stacks with glasses, and in five with h-BN. The learned potential PET-MAD, which knows no charge, relaxed 10 starts of the bare defect and 11 with the passivant, and proposed their forms. Rough neutral single points, and then the relaxed states' orbitals, suggested which charges could be stable with the Fermi level between about -1.6 and 3.2 eV on HSE06's scale below. No charge past ±4 was tried, nor past ±2 in a cell that differs from the clean one only by an O atom or an added H. r²SCAN relaxed the likeliest forms, and any that were built by rule, with the charge 0 or −1 when bare and 0 with the passivant. For the bare neutral, HSE06 also had three starts with the O pushed 0.45 Å aside. HSE06 relaxed the lowest of them, and further starts. Each charge's lowest state was then solved again with a free spin and a search for lower electronic states. A charge counts only if it stays at the defect, and its periodic images are removed by this study's own solution of Komsa and Pasquarello's model for layered dielectrics. The single points are only of the charges that HSE06 holds. So small a cell can't show a shallow level. A layer's band edges are calculated apart, in the same functional on a k-mesh, and lined up by the potential at its inner atoms. They are the bulk material's, and lack a thin layer's confinement, though a monolayer's are those of the lone sheet. A crystal's have r²SCAN's shift from spin–orbit coupling, which nothing else has, and a glass's lie in the tails of its bands. No energy has vibrations or temperature.", "known_errors": "Against 10 measured activation energies of H₂'s reaction with dangling bonds and of the H's loss, with zero-point terms, HSE06 was 0.35 eV off on average (16% of their size). That missed our marks, but beat predicting no change between like cases. The others' mean misses were: HISS 0.36 eV (17%), r²SCAN 0.39 eV (18%). At the Si and Ge of a channel, its barriers counted from H₂ in the gas were on average 0.33 eV too low (21%), and its energies to free an H atom 0.48 eV too high (18%). Some of the measured barriers count from H₂ dissolved in the oxide, which could move that first error by 0.1 eV (6%) either way. Those are all in Si, SiGe, SiC or SiO₂, and no other material's, passivant's or step's energy was checked. r²SCAN's anharmonic X–H stretches were on average 2.6% from 12 measured ones, some of them on free surfaces. That failed our check, as it did no better between like cases than predicting no change. Against 10 measured levels of dangling bonds at Si and SiC under SiO₂, HSE06 was 0.58 eV off on average (28% of the gap). That failed our check, as it did no better between like cases than predicting no change. On Si its +1/0 levels were on average 0.31 eV too low (28%), and its 0/−1 levels 0.13 eV too high (12%). On SiC those of a C adatom over a second-layer C, which may not be the measured centre, were 2.01 eV too high (62%). Against 46 measured levels of main-group defects in bulk crystals, placed in the middle of such stacks' channels, HSE06 gave a value for 43, and was 0.13 eV off on average (7% of the gap). That missed our marks, but beat predicting no change between like cases. Against 24 measured levels of transition metals placed likewise, HSE06 was 0.18 eV off on average (13% of the gap). That passed our check. Against 9 measured levels in insulators, which are less surely assigned, HSE06 gave a value for 7, and was 0.54 eV off on average (8% of the insulator's calculated gap), mostly too low. That missed our marks, but beat predicting no change between like cases. Against 36 measured valence offsets at insulators, HSE06 was 0.73 eV off on average (36% of their size), mostly too low. That missed our marks, but beat predicting no change between like cases. HSE06's isotropic hyperfine couplings were a median of 22% from 9 measured ones. That missed our marks, but beat predicting no change between like cases. A 4×4 k-mesh moved r²SCAN's formation energies of seven defects by up to 0.03 eV (about 1%) in a stack on Si that is 12 Å wide, and a Si vacancy's by 0.18 eV (about 5%) in one of 11 Å. The search for forms had one round unless the method says two, and it can miss a lower one, above all in a glass. After one round, a harder search put some charge over 0.1 eV lower in r²SCAN in 18 of 70 random defects, by 0.55 eV on average (19% of those formation energies) and up to 1.3. After two, a third round did so in 8 of 50 others, by 0.47 eV on average (23% of those formation energies) and up to 1.0. A state with fewer than two unpaired electrons had our DFT code's light search for lower electronic states, and its standard one lowered none of 180 such states. In 139 defects, VASP's r²SCAN levels on the same structures differed by 0.02 eV on average (0.8% of the first layer's HSE06 gap). In 73 cases drawn at random, a wider search from another seed found a passivated form over 0.1 eV lower in r²SCAN for 21, by up to 3.44 eV (74% of its binding energy). In 69 cases, VASP's r²SCAN binding energy on the same structures differed by 0.03 eV on average (0.5%).", "notes": ["Bare: None of the other charges that were tried gave HSE06 a deep level in that range. This cell can't show a shallow level.", "Bare: The defect may have further levels in its own layer's wider gap, since a charge whose orbital lies in the bands of monolayer WSe₂ can't be kept on it here.", "With the passivant: No other charge was run, as no form had an orbital at the defect that could take one in that range. This cell can't show a shallow level.", "With the passivant: The defect may have further levels in its own layer's wider gap, since a charge whose orbital lies in the bands of monolayer WSe₂ can't be kept on it here."], "conventions": "Edges, levels and orbitals count from each functional's own valence edge of monolayer WSe₂, where that layer comes nearest to the bare defect. A built-in field makes that edge vary with depth, which moves any energy that changes the charge. A binding energy is what it takes to remove the passivant, and a reaction energy is negative where passivation gives energy off. An energy at an edge or at mid-gap has the Fermi level there in monolayer WSe₂, and each defect in its lowest held charge. Atoms keep their numbers in the clean stack, added ones follow those, and z runs across the layers. Each near atom is at its periodic image nearest the defect, so a bond may cross the cell's edge. An IAO charge is an atom's charge in our DFT code's intrinsic atomic orbitals.", "band_edges_eV": {"HSE06": {"monolayer WSe₂": {"valence": 0.0, "conduction": 1.75}, "amorphous HfO₂": {"valence": -2.36, "conduction": 3.2}}, "HISS": {"monolayer WSe₂": {"valence": 0.0, "conduction": 1.82}, "amorphous HfO₂": {"valence": -2.89, "conduction": 3.46}}, "TASK": {"monolayer WSe₂": {"valence": 0.0, "conduction": 1.49}, "amorphous HfO₂": {"valence": -1.87, "conduction": 3.45}}, "r²SCAN": {"monolayer WSe₂": {"valence": 0.0, "conduction": 1.41}, "amorphous HfO₂": {"valence": -1.81, "conduction": 2.61}}}, "reaction_energy_at_mid-gap_eV": {"exchanging atoms with Cl₂ molecules and O₂ molecules": {"HSE06": 1.12, "HISS": 1.52, "r²SCAN": 1.47}}, "effect on the gap of monolayer WSe₂": {"bare, it has the charge −1 across the gap, as a fixed charge or an ionised acceptor; with the passivant, it is neutral across the gap": ["HSE06", "HISS", "r²SCAN"]}, "lowest_held_charges_as_the_Fermi_level_rises_through_that_gap": {"bare": {"HSE06": ["−1"], "HISS": ["−1"], "TASK": ["−1"], "r²SCAN": ["−1"]}, "passivated": {"HSE06": ["0"], "HISS": ["0"], "r²SCAN": ["0"]}}, "charge_transition_levels_eV": {"bare": "No deep level was found.", "passivated": "No deep level was found."}, "agreement_of_the_functionals": {"all_give_the_reaction_with_the_elements_one_sign": true, "all_give_one_effect_on_the_gap": true}, "bare_at_mid-gap_in_HSE06": [{"charge": "−1", "net_spin_moment_mu_B": 0, "atoms": [{"atom": "O188", "bonds_angstrom": {"Hf64": 1.929, "Hf63": 1.985}, "bond_angles_degrees": [109.4], "iao_charge": -0.73, "iao_charge_in_the_clean_stack": -0.75}, {"atom": "Hf80", "bonds_angstrom": {"O156": 1.986, "O167": 2.017, "O175": 2.047, "O143": 2.085, "O134": 2.214, "O163": 2.308}, "iao_charge": 1.54, "iao_charge_in_the_clean_stack": 1.56}, {"atom": "O194", "bonds_angstrom": {"Hf52": 2.016, "Hf86": 2.091, "Hf63": 2.233, "Hf64": 2.739}, "bond_angles_degrees": [79.3, 82.7, 98.3, 106.0, 109.8, 143.7], "iao_charge": -0.78, "iao_charge_in_the_clean_stack": -0.79}], "new_bonds_angstrom": {"Hf64–O194": 2.74}, "broken_bonds_angstrom": {"Hf80–O194": 2.97}, "largest_move_of_a_host_atom_angstrom": {"within 5 Å": 0.41, "beyond": 0.14}, "included_correction_for_periodic_images_eV": 0.06}], "passivated_in_HSE06": [{"charge": "0", "net_spin_moment_mu_B": 0, "atoms": [{"atom": "Cl211", "bonds_angstrom": {"Hf64": 2.55, "Hf63": 2.572}, "bond_angles_degrees": [88.5], "iao_charge": -0.32}, {"atom": "Hf54", "bonds_angstrom": {"O114": 1.999, "O177": 2.056, "O191": 2.087, "O127": 2.098, "O164": 2.13, "O102": 2.246}, "iao_charge": 1.52, "iao_charge_in_the_clean_stack": 1.52}, {"atom": "O148", "bonds_angstrom": {"Hf75": 2.034, "Hf66": 2.076, "Hf92": 2.137}, "bond_angles_degrees": [100.4, 112.9, 143.2], "iao_charge": -0.77, "iao_charge_in_the_clean_stack": -0.78}, {"atom": "Hf65", "bonds_angstrom": {"O190": 1.915, "O144": 2.029, "O125": 2.064, "O187": 2.094, "O177": 2.145, "O183": 2.485}, "iao_charge": 1.54, "iao_charge_in_the_clean_stack": 1.55}, {"atom": "O178", "bonds_angstrom": {"Hf95": 2.131, "Hf62": 2.168, "Hf67": 2.186}, "bond_angles_degrees": [91.9, 99.8, 166.5], "iao_charge": -0.82, "iao_charge_in_the_clean_stack": -0.86}], "new_bonds_angstrom": {"Hf63–Cl211": 2.57, "Hf64–Cl211": 2.55}, "broken_bonds_angstrom": {"Hf54–O148": 2.92, "Hf65–O178": 3.01}, "largest_move_of_a_host_atom_angstrom": {"within 5 Å": 0.68, "beyond": 0.28}, "included_correction_for_periodic_images_eV": 0.0, "near_atoms_angstrom": {"Cl211": [0.0, 0.0, 0.0], "H203": [1.89, 1.43, -0.24], "Hf64": [0.2, 1.5, 2.05], "Hf63": [-1.74, -1.4, 1.28], "O101": [-0.33, -0.43, 2.68], "O159": [1.79, 2.01, 0.52], "O150": [-1.36, -2.71, -0.17], "O165": [-3.04, 0.06, 0.27], "Se24": [-1.44, 0.4, -2.68], "Se36": [1.88, 0.39, -2.67], "H206": [-3.37, -0.01, -0.62], "O162": [-1.65, 2.39, 1.9], "Se21": [0.25, -2.43, -2.64], "O176": [2.06, -2.31, 2.17], "O194": [-2.75, -0.13, 2.78], "O136": [-0.86, -3.12, 2.26], "O109": [2.1, 0.98, 3.26], "Hf75": [3.83, -3.65, 6.77], "Hf66": [3.57, 3.93, 7.35], "O125": [2.07, 2.37, -8.91], "O127": [0.93, 5.41, 7.71], "O144": [3.48, 2.27, 8.56], "O190": [4.62, 1.47, -8.74], "O191": [1.37, -3.17, 9.46], "O148": [3.72, -5.46, 7.7], "O102": [-0.69, -4.89, 9.25], "O114": [0.54, 5.43, -8.96], "Hf62": [-6.34, 3.31, 7.68], "Hf65": [3.89, 2.95, -9.7], "O183": [5.23, 4.15, 8.71], "O177": [2.83, 4.61, 9.58], "Hf54": [1.5, -5.25, 9.58], "O164": [3.21, -4.38, -9.63], "O187": [4.84, 4.6, -8.82], "Hf95": [-5.01, 1.96, -9.76], "Hf67": [5.68, 0.13, -9.76], "O178": [6.4, 1.84, 9.21], "Hf92": [4.66, -5.47, 9.62]}}], "run_times": ["r²SCAN relaxation in our DFT code, 6 runs (209 to 210 atoms): 117 to 1,526 s each on 16 vCPUs (AMD EPYC, Intel Xeon).", "search of the defect's forms with the learned potential PET-MAD, 2 runs (209 atoms): 134 to 203 s each on 16 vCPUs (AMD EPYC, Intel Xeon).", "r²SCAN single point with a search for lower states in our DFT code, 3 runs (209 to 210 atoms): 329 to 537 s each on 32 vCPUs (AMD EPYC).", "r²SCAN rough single points on the proposed forms in our DFT code, 3 runs (209 atoms): 112 to 606 s each on 16 vCPUs (AMD EPYC, Intel Xeon Platinum 8259CL).", "HSE06 relaxation in our DFT code, 4 runs (209 to 210 atoms): 37 to 115 s each on one H200.", "HSE06 single point with a search for lower states in our DFT code, 2 runs (209 to 210 atoms): 63 to 66 s each on one H200.", "HSE06 relaxation in our DFT code, 4 runs (209 atoms): 42 to 173 s each on one H100.", "HISS single point with a search for lower states in our DFT code, 2 runs (209 to 210 atoms): 107 to 122 s each on one H200.", "TASK single point with a search for lower states in our DFT code, 2 runs (209 to 210 atoms): 364 to 628 s each on 32 vCPUs (AMD EPYC, Intel Xeon).", "HSE06 single point with a search for lower states in our DFT code (209 atoms): 65 s on one H100.", "HISS single point with a search for lower states in our DFT code (209 atoms): 127 s on one H100."]}